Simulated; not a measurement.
{"formula": "Ba3CaTe2O9", "space_group": "P-3m1", "property": "relaxed structure and formation energy", "method": {"name": "r²SCAN", "program": "dft", "known_error": "On oxides and halides in our tests, it missed measured formation enthalpies by 0.07 eV per atom and volumes by 1% on average. Its competing phases and elements may have used one too. Put on one zero, their energies agreed within 0.13 meV per atom in nine of ten, but about one magnetic run in fifty ended in another state."}, "notes": ["A learned potential took the relaxation's first steps, and DFT finished it. No distortion of lower symmetry was looked for, except any that an order of spins or orbitals brings, so the crystal may be unstable against one.", "The values with spin–orbit coupling rest on a further run, with no atom moved. All the others leave it out.", "The hull is built from a list of measured and predicted phases of these elements, in the same method. Most of those were relaxed by a learned potential and then loosely by DFT, which in a few left the potential's cell as it was.", "A label such as Ba1 counts that element's sites, in the structure's order.", "The formation energy is relative to bcc Ba, fcc Ca, trigonal Te and O₂ molecules.", "Our list of phases has no other structure of this formula, so none was compared."], "caution": "Some of these results are doubtful; see the notes after them.", "structure": {"cell": {"a": 6.024, "c": 7.321}, "sites": [["Ba", "1a", 0, 0, 0], ["Ba", "2d", "1/3", "2/3", 0.3291], ["Ca", "1b", 0, 0, 0.5], ["Te", "2d", "1/3", "2/3", 0.8274], ["O", "3e", 0.5, 0, 0], ["O", "6i", 0.1793, 0.8207, 0.6778]], "relaxed_in": "r²SCAN", "before_relaxation": {"source": "a calculated one from the Alexandria database", "space_group": "P-3m1", "cell": {"a": 6.082, "c": 7.411}, "sites": [["Ba", "1a", 0, 0, 0], ["Ba", "2d", "1/3", "2/3", 0.329], ["Ca", "1b", 0, 0, 0.5], ["Te", "2d", "1/3", "2/3", 0.8278], ["O", "3e", 0.5, 0, 0], ["O", "6i", 0.1788, 0.8212, 0.6781]]}}, "values": {"formation_energy_eV_per_atom": -2.356, "energy_above_hull_meV_per_atom": 96, "cohesive_energy_eV_per_atom": 4.91, "band_gap_eV": 0.0, "states_at_fermi_level_per_eV_per_atom": 0.01, "unenhanced_sommerfeld_coefficient_mJ_per_K2_per_mol_of_atoms": 0.02, "density_g_per_cm3": 6.14, "volume_Å3_per_atom": 15.34, "magnetic_order": "none", "formation_energy_with_spin_orbit_eV_per_atom": -2.347, "band_gap_with_spin_orbit_eV": 0.0, "states_at_fermi_level_with_spin_orbit_per_eV_per_atom": 0.01, "dimensions_of_bonding": 3, "is_polar": false, "nearest_neighbours_Å": {"Te–O": 1.95, "Ca–O": 2.28, "Ba–O": 2.97}, "neighbours": {"Ba1": "12 O at 3.01 Å [BaO₁₂ cuboctahedron]", "Ba2": "12 O (3 at 2.97 and 9 at 3.02 Å) [BaO₁₂ cuboctahedron]", "Ca": "6 O at 2.28 Å [CaO₆ octahedron]", "Te": "6 O (3 at 1.95 and 3 at 2.15 Å)", "O1": "2 Te at 2.15 Å (180° apart) and 4 Ba (2 at 2.97 and 2 at 3.01 Å)", "O2": "1 Te at 1.95 Å, 1 Ca at 2.28 Å and 4 Ba (1 at 3.01 and 3 at 3.02 Å)"}, "shortest_distances_of_other_pairs_Å": {"Ba–Ca": 3.66}, "lowest_mixture_of_other_formulas": [{"formula": "Ba2CaTeO6", "space_group": "Fm-3m", "share_of_atoms": 0.667, "formation_energy_eV_per_atom": -2.63, "structure_is_from": "the Materials Project"}, {"formula": "BaTeO3", "space_group": "P2_1/m", "share_of_atoms": 0.333, "formation_energy_eV_per_atom": -2.097, "structure_is_from": "the Materials Project"}], "energy_above_that_mixture_meV_per_atom": 96}, "notes_on_the_results": {"notes": ["The states at the Fermi level are averaged over about 0.1 eV. The mesh of k-points doesn't resolve so few, so they and the Sommerfeld coefficient are only rough.", "Through its 12 O, Ba1 shares faces with 6 Ba, 2 Ca and 6 Te, and corners with 12 Ba. Through its 12 O, Ba2 shares faces with 6 Ba, 3 Ca and 5 Te, and corners with 12 Ba. Through its 6 O, Ca shares faces with 8 Ba, and corners with 6 Te. Through its 6 O, Te shares faces with 8 Ba, and corners with 3 Ca and 3 Te (Te–O–Te 180°).", "No moments survive from a start with parallel spins.", "It has no gap, as the valence and conduction bands overlap, by at least 0.20 eV.", "With spin–orbit coupling it has no gap, as the valence and conduction bands overlap by at least 0.15 eV. Without it there is none, as they overlap by at least 0.20 eV. The two overlaps come from different k-points, so a change in them needn't all be the coupling's.", "Its bands, in r²SCAN, touch or overlap only slightly, and that functional can close a real gap."]}, "run_times": {"relaxation_and_ground_state": ["The learned potential PET-MAD, first guess at the structure, which DFT may not use (15 atoms): 11 s on 4 vCPUs (AMD EPYC).", "r²SCAN single point, 2 runs (15 atoms): 15 s (180 k-points) and 16 s (4×4×4 k-mesh, spin-polarised) on 4 vCPUs (AMD EPYC).", "r²SCAN single point (15 atoms, 448 k-points): 5 s on 16 vCPUs (AMD EPYC).", "r²SCAN relaxation (15 atoms, 4×4×4 k-mesh, 5 steps): 15 s on 4 vCPUs (AMD EPYC).", "r²SCAN single point with band energies, 2 runs (15 atoms, 5×5×5 k-mesh): 9 s (bands at 76 k-points) and 17 s (bands at 398 k-points) on 16 vCPUs (AMD EPYC).", "r²SCAN single point with band energies (15 atoms, 5×5×5 k-mesh, bands at 6 k-points): 13 s on 4 vCPUs (AMD EPYC).", "r²SCAN single point with density of states (15 atoms, 100 k-points, 800-point k-mesh for the density of states): 10 s on 16 vCPUs (AMD EPYC).", "r²SCAN+SOC single point with density of states (15 atoms, 100 k-points, 800-point k-mesh for the density of states): 29 s on 16 vCPUs (AMD EPYC).", "r²SCAN+SOC single point with band energies (15 atoms, 100 k-points, bands at 8 k-points): 12 s on 16 vCPUs (AMD EPYC).", "Together these used 27 vCPU-minutes."]}}